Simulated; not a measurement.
{"formula": "Pd2SnSb", "space_group": "Pmma", "property": "orbital make-up of the electronic states", "method": {"name": "r²SCAN, with Löwdin's projections of the states", "program": "our DFT code", "known_error": "In our tests on 61 crystals, our DFT code and VASP agreed within 0.05 eV on a centre and 1 point on a share nine times in ten, but another choice of orbitals often changes a share by 10 to 60% of itself, and typically moves a centre by 0.1 eV, or by 0.3 for an early metal's d and 0.7 for a metal's p."}, "notes": ["Our DFT code projects the states on free atoms' orbitals, made orthogonal by Löwdin's method, and our own script averages over energy, so counts and shares are approximate.", "A shell's centre is the mean energy of the middle 80% of its filled states, over all its element's atoms, and its marks are the means around their 10% and 90% points. Its count includes its share of the bonds, so a formally empty shell has one too.", "Energies are from the Fermi level, and states are counted down to −12 eV, or −17 for Sn 5s, Sn 5p, Sb 5s and Sb 5p. A shell may have gaps between its marks, so its centre is a mean and needn't be a level. Weight in a distant band can pull a mark far out, and the centre too.", "Densities of states are of both spins, and are converged to about 5%, except beside narrow peaks and in dips. Those at the Fermi level are averaged over about 0.1 eV, so beside a steep edge they take in its tail.", "The rest of the states lies in shells that aren't named, such as most elements' outer s, or in no orbital, as between the atoms. Most metals' empty p shells aren't projected on, so their neighbours' counts and shares take in part of that weight.", "These states are calculated without spin–orbit coupling, which would split Sb 5p and Sn 5p."], "structure": {"cell": {"a": 5.692, "b": 4.076, "c": 7.005}, "sites": [["Pd", "2a", 0, 0, 0], ["Pd", "2d", 0, 0.5, 0.5], ["Sn", "2e", 0.25, 0, 0.3365], ["Sb", "2f", 0.25, 0.5, 0.8325]], "relaxed_in": "r²SCAN", "starting_structure": "a calculated one from the Open Quantum Materials Database"}, "values": {"filled_shells": {"Pd 4d": {"electrons_per_atom": 9.3, "centre_eV": -3.59, "lower_mark_eV": -5.2, "upper_mark_eV": -2.1}, "Sn 5s": {"electrons_per_atom": 1.5, "centre_eV": -7.48, "lower_mark_eV": -8.9, "upper_mark_eV": -2.0}, "Sn 5p": {"electrons_per_atom": 2.5, "centre_eV": -3.24, "lower_mark_eV": -6.4, "upper_mark_eV": -0.5}, "Sb 5s": {"electrons_per_atom": 1.7, "centre_eV": -9.74, "lower_mark_eV": -11.1, "upper_mark_eV": -3.5}, "Sb 5p": {"electrons_per_atom": 3.2, "centre_eV": -3.63, "lower_mark_eV": -6.0, "upper_mark_eV": -0.7}}, "states_at_the_fermi_level_per_eV_per_atom": 0.37, "mean_states_per_eV_per_atom_in_ranges_from_the_fermi_level": {"−1.5 to 0 eV": 0.45, "−0.3 to 0 eV": 0.45, "0 to 0.3 eV": 0.36, "0 to 1.5 eV": 0.38}, "shares_at_the_fermi_level_percent": {"Sn 5p": 29, "Pd 4d": 28, "Sb 5p": 26, "Sn 5s": 6, "Sb 5s": 5, "the rest": 6}, "states_at_the_fermi_level_per_eV_per_atom_of_its_element": {"Pd 4d": 0.21, "Sn 5s": 0.084, "Sn 5p": 0.43, "Sb 5s": 0.077, "Sb 5p": 0.39}}, "ground_state": {"method": "r²SCAN", "program": "our DFT code", "energy_above_hull_meV_per_atom": 0, "magnetic_order": "none"}, "notes_on_the_results": {"notes": ["Within 1.5 eV of the Fermi level the density of states, per eV and atom and averaged over about 0.1 eV, is highest (0.59) at −0.30 eV. Within 1.5 eV of the Fermi level it is lowest (0.34) at +0.90 eV.", "The remaining notes are on the crystal's structure and ground state.", "The crystal's relaxation began in space group Pmc2_1 with 8 atoms in the primitive cell, and ended within 0.03 Å of the higher symmetry of space group Pmma."]}, "run_times": {"this_property": ["Our DFT code, r²SCAN single point with density of states (8 atoms, 270 k-points, 1,920-point k-mesh for the density of states): 58 s on 16 vCPUs (Intel Xeon)."]}}